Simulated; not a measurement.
{"formula": "Ba3CeMnS6", "space_group": "R-3c", "property": "effective masses", "method": {"name": "r²SCAN+rVV10 without spin–orbit coupling or phonons, as the bare bands' conductivity masses, averaged over each edge's carriers at 300 K", "program": "The DFT code and BoltzTraP2 26.3.1", "known_error": "Our tests don't cover masses that fail their checks, or that are from a gap under 0.1 eV."}, "notes": ["Values are capped at 50 mₑ. A heavier mass is only rough, and the interpolation's noise can make it far too light.", "The remaining notes are on the crystal's structure and ground state.", "r²SCAN leaves the 4f electron of trivalent Ce at the Fermi level, which can make an insulator a metal. A partly filled 4f shell has several states in r²SCAN, and a calculation can end in one that is up to 0.1 eV per atom above the lowest.", "Beside the open 4f shell of trivalent Ce, Eu or Yb, the gap in r²SCAN+rVV10 usually opens at the 4f levels, and was 4 to 8 times too narrow in our tests on five oxides.", "r²SCAN+rVV10 can choose the wrong magnetic order, or give one to a crystal that really has none."], "caution": "Some of these results are doubtful; see the notes after them.", "structure": {"cell": {"a": 12.027, "c": 13.704}, "sites": [["Ba", "18e", 0.3792, 0, 0.25], ["Ce", "6a", 0, 0, 0.25], ["Mn", "6b", 0, 0, 0], ["S", "36f", 0.0257, 0.1806, 0.3847]], "relaxed_in": "r²SCAN+rVV10", "starting_structure": "a guess, made by putting other elements into another crystal's structure, and relaxing or resizing it with learned potentials"}, "values": {"electron_mass_mₑ": null, "hole_mass_mₑ": null}, "ground_state": {"method": "r²SCAN+rVV10", "program": "dft", "energy_above_hull_meV_per_atom": 0, "magnetic_order": "ferromagnetic", "kind_of_order_is_decided_in_this_method": false}, "notes_on_the_results": {"notes": ["Carrier masses, by BoltzTraP2 on the DFT code's bands in r²SCAN+rVV10 without spin–orbit coupling, whose gap is 0.09 eV. They are averaged over the carriers in all of a band edge's valleys at 300 K, with one relaxation time. Below, k is in the reciprocal axes of the conventional cell. The figures in these notes are only a guide, and aren't given as values.", "Electrons, whose edge lies at Γ: 240 mₑ in the ab plane and 110 along c, with a harmonic mean of 170. Their density-of-states mass, that of one band with both spins which would hold as many carriers as all their valleys do, is 22.6 mₑ. At the edge's own wavevector, the next band of its spin lies 0.03 eV higher. Among the states within 0.1 eV of the edge, that vertical distance falls to zero. The other spin's edge lies about 0.23 eV higher.", "Holes, whose edge lies at the zone-boundary point k = (0.5, 0.5, 0): 1.87 mₑ in the ab plane and 0.48 along c, with a harmonic mean of 0.95. Their density-of-states mass, that of one band with both spins which would hold as many carriers as all their valleys do, is 1.52 mₑ. At the edge's own wavevector, the next band of its spin lies 0.18 eV lower. Among the states within 0.1 eV of the edge, that vertical distance falls to about 0.02 eV. The other spin's edge lies about 1.17 eV lower.", "With a gap under 0.1 eV the masses are unsure, since a slight error in the levels could close it, or change a light mass greatly.", "The remaining notes are on the crystal's structure and ground state.", "The magnetic order is undecided, since the lowest states are too close to rank with confidence."]}, "run_times": {"this_property": ["r²SCAN+rVV10 single point with band energies, 6 runs (22 atoms, 160 k-points, spin-polarised): from 22 s (bands at 16 k-points) to 3.0 min (bands at 320 k-points) on 16 vCPUs, summing to 9.1 min.", "BoltzTraP2, band interpolation and Boltzmann transport (22 atoms, 21 bands, 350 irreducible k-points): 4 s on 4 vCPUs (AMD EPYC).", "Together these used 2.4 vCPU-hours."]}}